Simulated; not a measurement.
{"material": "amorphous Zr₀.₈Ti₀.₂O₁.₂₂N₀.₅₂ on GaN", "family": "amorphous insulators on GaN and silicon carbide", "design": {"channel": "GaN", "host": "Zr", "guest": "Ti", "share": 0.2, "nitrogen": 0.3}, "what": "one cell of amorphous Zr₀.₈Ti₀.₂O₁.₂₂N₀.₅₂", "formula": "Ti8Zr30N20O46", "method": "Quenched from the melt with the learned potential PET-MAD, which also gave the vibrations, and relaxed with its cell in r²SCAN (our DFT code). The gap with vibrations is from one snapshot, so its difference from the gap at rest is noisy. A gap is at Γ. It passes over one filled level for every 20 anions, and up to as many empty ones that are spread over fewer than ten atoms. The optical permittivity is from r²SCAN in VASP.", "check_against_measurements": {"summary": "Barriers for holes were compared with 18 photoemission values from three groups, mostly of simple oxides on GaN. A change of insulator within one group's values was 0.63 eV off, against 1.03 eV for predicting no change, but among the metal oxides alone it was hardly better than predicting no change. Barriers for electrons failed the same check (1.6 eV off, no better than no change), and oxynitrides, the interface's own dipole and the other properties are unchecked.", "properties": {"barrier for holes": {"bar": "missed, with an error in a change of 0.63 eV, where 0.5 was allowed and predicting no change gives 1.03", "least_change_taken_as_resolved": "0.65 eV"}}, "failed": {"barrier for electrons": "an error in a change of 1.63 eV, against a bar of 0.50 and 1.60 for predicting no change"}}, "known_limit": "Against 12 measured cases on GaN and SiC, ten of this method's conduction edges were within about 0.8 eV, as often high as low. MgO's was about 3 eV too low, and that of an oxide of Al and Ti 1.5 eV too high. So a change in the barrier for electrons between insulators was no better than predicting none.", "caveats": ["By our own rule, a cell is partly crystallised if its cations' strongest Bragg peak is over half a perfect crystal's. Glassy ones have 0.15 to 0.4 of it, and some lie between.", "The hybrid's gaps of these glasses can miss those of real films by about 2 eV either way. Silica's is 9.9 eV against a measured 8.9 (Afanas'ev and Stesmans, 2000), and MgO's barriers on GaN are 2.3 eV for holes and 0.1 for electrons, against a measured 1.2 and 2.8 (Supardan and colleagues, 2019)."], "quench_ps": 15.0, "partly_crystallised": true, "density_g_cm3": 5.097, "optical_permittivity_zz": 5.741, "gap_ev": {"r2scan": 2.817, "hse06": 3.672, "dielectric_dependent_pbe0": 3.8, "dielectric_dependent_pbe0_with_vibrations": 3.982}, "cations": {"Ti": {"anions_around": 5.125, "median_bond_angstrom": 1.929}, "Zr": {"anions_around": 6.067, "median_bond_angstrom": 2.142}}, "largest_force_left_ev_angstrom": 0.028, "structure_from_learned_potential": {"lattice_angstrom": [[11.032, 0.0, 0.0], [0.0, 11.032, 0.0], [0.0, 0.0, 11.032]], "sites_fractional": [["Ti", 0.3772, 0.6665, 0.0511], ["Zr", 0.1391, 0.5268, 0.9602], ["O", 0.2764, 0.6544, 0.9065], ["O", 0.0065, 0.8601, 0.343], ["O", 0.2457, 0.8358, 0.3448], ["O", 0.7777, 0.9393, 0.4756], ["N", 0.1156, 0.0682, 0.2908], ["Zr", 0.6711, 0.2948, 0.0505], ["O", 0.2682, 0.273, 0.2077], ["Zr", 0.9806, 0.268, 0.9224], ["Ti", 0.6692, 0.7062, 0.0603], ["O", 0.0602, 0.3754, 0.067], ["Zr", 0.4273, 0.823, 0.2749], ["Zr", 0.3889, 0.9791, 0.0244], ["Ti", 0.2338, 0.3752, 0.7045], ["Zr", 0.8568, 0.508, 0.1227], ["O", 0.8382, 0.3689, 0.9917], ["O", 0.1202, 0.3769, 0.844], ["O", 0.1059, 0.6345, 0.4682], ["N", 0.3039, 0.1194, 0.9434], ["O", 0.2263, 0.487, 0.3638], ["Zr", 0.539, 0.751, 0.5474], ["Zr", 0.1334, 0.8796, 0.4965], ["N", 0.5856, 0.3902, 0.9079], ["Zr", 0.2901, 0.593, 0.51], ["O", 0.3607, 0.4256, 0.5748], ["N", 0.7038, 0.4095, 0.1942], ["Zr", 0.496, 0.3314, 0.4928], ["Zr", 0.6027, 0.5529, 0.3091], ["O", 0.0324, 0.8644, 0.0473], ["O", 0.0402, 0.6369, 0.8346], ["N", 0.0309, 0.1204, 0.0317], ["O", 0.4975, 0.6558, 0.1771], ["O", 0.8969, 0.2052, 0.2465], ["Zr", 0.5156, 0.5377, 0.8155], ["O", 0.0795, 0.3055, 0.3731], ["Zr", 0.8311, 0.8732, 0.6595], ["Zr", 0.1317, 0.9, 0.2121], ["O", 0.2853, 0.5251, 0.097], ["O", 0.4783, 0.2567, 0.0765], ["N", 0.3149, 0.8121, 0.1026], ["N", 0.7829, 0.0626, 0.6888], ["Zr", 0.252, 0.0687, 0.7696], ["Zr", 0.0772, 0.2271, 0.1866], ["O", 0.7716, 0.1414, 0.9815], ["N", 0.6903, 0.6839, 0.4561], ["O", 0.5683, 0.9762, 0.985], ["Zr", 0.2983, 0.7802, 0.7751], ["O", 0.6733, 0.4247, 0.4373], ["O", 0.4849, 0.8945, 0.4443], ["N", 0.7474, 0.6533, 0.212], ["O", 0.357, 0.4345, 0.833], ["O", 0.0138, 0.6139, 0.0624], ["Zr", 0.4564, 0.184, 0.2485], ["O", 0.9132, 0.8931, 0.8354], ["Zr", 0.6892, 0.3125, 0.7655], ["Zr", 0.9467, 0.1743, 0.6361], ["O", 0.8311, 0.9619, 0.2313], ["N", 0.8321, 0.1889, 0.4795], ["N", 0.6396, 0.4843, 0.6902], ["Zr", 0.7413, 0.2756, 0.3267], ["N", 0.2661, 0.0109, 0.5708], ["N", 0.4019, 0.9278, 0.8081], ["Zr", 0.0225, 0.6295, 0.6425], ["O", 0.8389, 0.6757, 0.6831], ["O", 0.4358, 0.67, 0.6854], ["O", 0.9974, 0.8129, 0.6008], ["O", 0.5203, 0.6752, 0.9478], ["O", 0.6498, 0.8387, 0.6971], ["Ti", 0.4151, 0.0396, 0.5046], ["Zr", 0.9263, 0.0522, 0.3671], ["Zr", 0.7606, 0.808, 0.3186], ["Zr", 0.7638, 0.5458, 0.5676], ["O", 0.126, 0.2729, 0.6119], ["N", 0.368, 0.192, 0.4354], ["O", 0.187, 0.532, 0.6684], ["O", 0.6146, 0.8613, 0.2284], ["N", 0.4065, 0.0117, 0.2131], ["N", 0.0331, 0.0476, 0.5258], ["O", 0.6518, 0.16, 0.19], ["O", 0.5652, 0.172, 0.8298], ["N", 0.4427, 0.6564, 0.4168], ["Zr", 0.9193, 0.7326, 0.9468], ["Ti", 0.317, 0.4269, 0.2403], ["Ti", 0.0418, 0.4752, 0.4099], ["Zr", 0.5789, 0.9877, 0.7914], ["N", 0.7778, 0.6147, 0.9789], ["O", 0.5939, 0.179, 0.398], ["O", 0.9435, 0.4969, 0.2884], ["O", 0.3332, 0.2304, 0.7272], ["N", 0.4663, 0.3998, 0.3107], ["O", 0.875, 0.2972, 0.7626], ["Zr", 0.4221, 0.2678, 0.8992], ["Ti", 0.6993, 0.0994, 0.5475], ["N", 0.9396, 0.4858, 0.5499], ["O", 0.1644, 0.9072, 0.836], ["Ti", 0.0341, 0.9852, 0.9204], ["O", 0.5332, 0.0469, 0.6188], ["Zr", 0.7208, 0.0115, 0.0921], ["Zr", 0.1789, 0.1725, 0.4593], ["O", 0.0547, 0.1173, 0.7943], ["O", 0.6234, 0.2551, 0.6084], ["O", 0.7655, 0.8405, 0.0207], ["O", 0.2358, 0.7609, 0.6052]]}, "structure_after_r2scan": {"lattice_angstrom": [[10.994, 0.102, 0.015], [0.102, 10.939, -0.17], [0.015, -0.17, 11.207]], "sites_fractional": [["Ti", 0.3739, 0.6676, 0.0562], ["Zr", 0.1407, 0.531, 0.9622], ["O", 0.2773, 0.6547, 0.91], ["O", 0.0009, 0.8561, 0.3433], ["O", 0.2445, 0.8351, 0.3407], ["O", 0.7804, 0.9406, 0.4774], ["N", 0.1134, 0.0652, 0.2804], ["Zr", 0.6709, 0.2923, 0.0514], ["O", 0.2675, 0.2717, 0.2114], ["Zr", 0.9897, 0.2734, 0.9175], ["Ti", 0.6704, 0.7025, 0.0617], ["O", 0.0633, 0.3791, 0.0654], ["Zr", 0.426, 0.8403, 0.2659], ["Zr", 0.3788, 0.9779, 0.0142], ["Ti", 0.2389, 0.3751, 0.7024], ["Zr", 0.8589, 0.5062, 0.1236], ["O", 0.8404, 0.3596, 0.9973], ["O", 0.128, 0.3816, 0.8435], ["O", 0.1028, 0.6377, 0.4747], ["N", 0.3023, 0.1248, 0.9393], ["O", 0.2245, 0.4903, 0.3613], ["Zr", 0.5344, 0.7513, 0.5488], ["Zr", 0.1347, 0.8745, 0.4961], ["N", 0.5908, 0.3861, 0.9078], ["Zr", 0.2888, 0.5867, 0.5121], ["O", 0.3541, 0.4164, 0.5732], ["N", 0.7059, 0.4113, 0.1962], ["Zr", 0.4979, 0.3334, 0.4894], ["Zr", 0.6019, 0.5566, 0.3128], ["O", 0.0277, 0.8683, 0.0442], ["O", 0.039, 0.637, 0.8361], ["N", 0.0294, 0.1267, 0.0248], ["O", 0.4865, 0.6621, 0.189], ["O", 0.899, 0.2076, 0.248], ["Zr", 0.5251, 0.5385, 0.8202], ["O", 0.0802, 0.3062, 0.3735], ["Zr", 0.8347, 0.879, 0.6599], ["Zr", 0.1245, 0.8903, 0.2099], ["O", 0.2851, 0.5254, 0.0966], ["O", 0.4774, 0.2602, 0.0745], ["N", 0.3047, 0.8162, 0.1025], ["N", 0.7885, 0.0732, 0.6848], ["Zr", 0.2466, 0.0697, 0.7695], ["Zr", 0.0744, 0.2256, 0.1816], ["O", 0.7555, 0.1279, 0.9862], ["N", 0.6904, 0.6865, 0.4556], ["O", 0.5605, 0.9651, 0.9814], ["Zr", 0.2975, 0.773, 0.7739], ["O", 0.6699, 0.4266, 0.439], ["O", 0.4718, 0.8887, 0.4412], ["N", 0.7451, 0.6526, 0.2119], ["O", 0.3665, 0.4364, 0.8264], ["O", 0.0113, 0.62, 0.0632], ["Zr", 0.4578, 0.1871, 0.2463], ["O", 0.9067, 0.894, 0.8371], ["Zr", 0.6922, 0.3045, 0.7651], ["Zr", 0.9506, 0.1826, 0.629], ["O", 0.8268, 0.9646, 0.2324], ["N", 0.832, 0.1918, 0.4782], ["N", 0.6499, 0.4799, 0.6954], ["Zr", 0.7416, 0.2789, 0.326], ["N", 0.2634, 0.0129, 0.5705], ["N", 0.3977, 0.9252, 0.8028], ["Zr", 0.022, 0.6287, 0.6459], ["O", 0.8402, 0.6794, 0.6796], ["O", 0.4466, 0.6718, 0.6978], ["O", 0.0067, 0.8166, 0.6122], ["O", 0.521, 0.673, 0.9599], ["O", 0.6572, 0.8398, 0.6998], ["Ti", 0.4144, 0.0388, 0.511], ["Zr", 0.9268, 0.0526, 0.3637], ["Zr", 0.7647, 0.8081, 0.3215], ["Zr", 0.7632, 0.5458, 0.5693], ["O", 0.1296, 0.2749, 0.6092], ["N", 0.3708, 0.1861, 0.4327], ["O", 0.1919, 0.5398, 0.6729], ["O", 0.6167, 0.8658, 0.2331], ["N", 0.4132, 0.0141, 0.1974], ["N", 0.0368, 0.0495, 0.5181], ["O", 0.6495, 0.1655, 0.1926], ["O", 0.5636, 0.1676, 0.8249], ["N", 0.4515, 0.6325, 0.4365], ["Zr", 0.9152, 0.7329, 0.9466], ["Ti", 0.3165, 0.4277, 0.2379], ["Ti", 0.0408, 0.4763, 0.4084], ["Zr", 0.5748, 0.9837, 0.793], ["N", 0.7777, 0.6081, 0.9777], ["O", 0.5954, 0.1829, 0.3968], ["O", 0.9446, 0.4995, 0.2878], ["O", 0.3323, 0.2282, 0.7294], ["N", 0.4649, 0.396, 0.3064], ["O", 0.8796, 0.3018, 0.7642], ["Zr", 0.4234, 0.2707, 0.898], ["Ti", 0.7012, 0.102, 0.5472], ["N", 0.9402, 0.4835, 0.5488], ["O", 0.1664, 0.9088, 0.8446], ["Ti", 0.0285, 0.9849, 0.9195], ["O", 0.5402, 0.0351, 0.6162], ["Zr", 0.7058, 0.005, 0.0989], ["Zr", 0.1812, 0.1725, 0.4522], ["O", 0.0535, 0.1164, 0.7901], ["O", 0.6159, 0.2548, 0.6089], ["O", 0.7645, 0.8362, 0.0251], ["O", 0.2519, 0.7641, 0.5992]]}, "run_times": ["r²SCAN and HSE06 on the channel's crystal in our DFT code (4 atoms): 11 s on 16 vCPUs (Intel Xeon).", "melt, quench and vibrations of the glass with PET-MAD, 6 runs (104 atoms): 1,680 to 4,623 s each on 4 vCPUs (AMD EPYC).", "r²SCAN relaxation of the glass in our DFT code, 6 runs (104 atoms): 252 to 1,016 s each on 16 vCPUs (Intel Xeon).", "levels of the glass in our DFT code, once with HSE06 and twice with dielectric-dependent PBE0, 6 runs (104 atoms): 358 to 567 s each on 16 vCPUs (Intel Xeon).", "melt and quench of the insulator on the channel with PET-MAD, 10 runs (285 atoms): 1,431 to 3,702 s each on 16 vCPUs (AMD EPYC).", "r²SCAN relaxation of the stack in our DFT code, 10 runs (375 atoms): 422 to 1,217 s each on 16 vCPUs (Intel Xeon)."]}